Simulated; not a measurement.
{"formula": "Cr0.75Zr0.25B2", "space_group": "P6/mmm", "property": "random alloy", "of": {"alloy": "Cr1-xZrxB2", "x": 0.25}, "method": {"name": "r²SCAN on a special quasirandom cell of 60 atoms, at 0 K and without the entropy of mixing", "program": "The DFT code, and icet 4.0 for the arrangement", "known_error": "We have no test on such alloys, and in our tests on eight alloys of two metals, the mixing energy missed the measured or fitted one by 17 meV per atom on average, and by 48 in Cu–Au."}, "notes": ["In our tests on metals, r²SCAN made strong magnets' moments 14% too large on average, and gave moments to many that have no magnetic order, which can also shift a mixing energy.", "The distances are means over each shared site's 12 nearest atoms.", "r²SCAN puts the magnetic metals Cr, Fe and Co too low in energy beside many of their compounds, so one that has been made can seem unstable, most of all where that element is among its competing phases. In our tests, the formation energies of CoSb, Co₂P, Zr₂Co, HfCo₂, FeGe, FeSi and Cr₃Si lay about 0.1 to 0.2 eV per atom above measured ones, but those of Pt's alloys with Cr or Fe (CrPt₃, FePt, FePt₃ and Fe₃Pt) lay about as far below."], "structure": {"cell": {"a": 3.026, "c": 3.237}, "sites": [[{"Cr": 0.75, "Zr": 0.25}, "1a", 0, 0, 0], ["B", "2d", "1/3", "2/3", 0.5]], "relaxed_in": "r²SCAN", "starting_structure": "one between the relaxed CrB2 and ZrB2, both begun in the structure of CrB2, which is a measured one from the Crystallography Open Database"}, "values": {"mixing_energy_meV_per_atom": 77.3, "interaction_parameter_eV_per_shared_site": 1.238, "formation_energy_eV_per_atom": -0.451, "net_spin_moment_μB_per_atom": null, "mean_sizes_of_spin_moments_in_atomic_spheres_μB": {"Cr": 2.07}, "density_g_per_cm3": 5.4, "volume_Å3_per_atom": 8.55, "volume_above_vegards_law_percent": 1.9, "mean_nearest_neighbour_distances_Å": {"Cr–B": 2.37, "Zr–B": 2.43}}, "ground_state": {"method": "r²SCAN", "program": "dft", "energy_above_hull_meV_per_atom": 83}, "notes_on_the_results": {"notes": ["Among measured and predicted phases the hull is of CrB2 (P6/mmm) and ZrCrB4 (Pbam), and lies 6 meV per atom below the end members in this structure, from which the mixing energy is taken.", "The mixing energy takes the end members on the cell's own k-points, and would be 77.4 meV per atom with them on their usual meshes. In our tests on small cells of metals, the k-points left errors of up to 4 meV per atom in the mixing energy.", "The cell's spins were started in the antiferromagnetic order that was found for CrB2. No other start was tried, so a lower state may exist, and a real alloy's spins may be disordered. The mixing energy is taken from each end member's own lowest state, which for ZrB2 has no moments.", "The cell's net moment of 0.03 μB per atom doesn't count as a value, since it depends on how this one arrangement shares the atoms between the two directions of spin.", "The structure is the supercell's average, in CrB2's symmetry, and the atoms lie up to 0.12 Å from its sites. A learned potential took the relaxation's first steps, and DFT finished it.", "The formation energy is relative to antiferromagnetic bcc Cr, ω-Zr (lower in r²SCAN than its usual form) and α-rhombohedral B."]}, "run_times": {"this_property": ["r²SCAN single point, 20 runs: from 3 s (3 atoms, 8×8×8 k-mesh, spin-polarised) to 13 s (6 atoms, 1,848 k-points, spin-polarised) on 4 vCPUs (AMD EPYC), summing to 2.3 min.", "r²SCAN single point, 3 runs (12 atoms, spin-polarised, light settings): from 5 s to 6 s (both of those: 768 k-points) on 16 vCPUs (AMD EPYC), summing to 17 s.", "r²SCAN relaxation (3 atoms, 1,911 k-points, spin-polarised, 7 steps): 7 s on 4 vCPUs (AMD EPYC).", "r²SCAN relaxation, 3 runs (spin-polarised): from 6 s (6 atoms, 792 k-points, 7 steps) to 8 s (3 atoms, 22×22×22 k-mesh, 6 steps) on 16 vCPUs (AMD EPYC), summing to 21 s.", "r²SCAN single point with band energies (6 atoms, 1,848 k-points, bands at 670 k-points, spin-polarised): 8 s on 16 vCPUs (Intel Xeon).", "The learned potential PET-MAD, first guess at the structure, which DFT may not use (3 atoms): 21 s on 4 vCPUs (Intel Xeon).", "r²SCAN single point, 5 runs (3 atoms): from 3 s (7×7×7 k-mesh, spin-polarised) to 31 s (3,600 k-points) on 4 vCPUs, summing to 46 s.", "r²SCAN single point, 2 runs (spin-polarised): 19 s (6 atoms, 1,800 k-points) and 3.2 min (60 atoms, 180 k-points) on 16 vCPUs (AMD EPYC).", "r²SCAN relaxation, 2 runs (3 atoms, 5 steps): 6 s (1,584 k-points) and 14 s (8,379 k-points) on 4 vCPUs (Intel Xeon).", "r²SCAN relaxation (60 atoms, 96 k-points, spin-polarised, 5 steps): 3.8 min on 16 vCPUs (AMD EPYC).", "r²SCAN single point with band energies (3 atoms, 1,584 k-points, bands at 500 k-points): 7 s on 4 vCPUs (AMD EPYC).", "The learned potential PET-OMat, relaxations of the shaken end members, with the choice of their supercell (60 atoms): 16 s on 4 vCPUs (Intel Xeon).", "icet and the learned potential PET-OMat, search for a special quasirandom structure, and its relaxation to start DFT from (60 atoms): 39 s on 4 vCPUs (AMD EPYC).", "Together these used 2.5 vCPU-hours.", "Its runs, timed or not, include those on its pure end members."]}}